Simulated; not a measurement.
{"formula": "La3Cu2Ga7", "space_group": "R-3m", "property": "Bader charges", "method": {"name": "r²SCAN, with Bader's analysis of the density", "program": "our DFT code", "known_error": "In our tests on over 100 crystals, our DFT code's and VASP's mean charges of an element differed by 0.01 e in the median, and by about 0.3 e at most, in perchlorates, where our DFT code's match a calculation with all the electrons."}, "notes": ["Sites are numbered by element in the order of the structure's list, and are given only where an element's atoms differ by 0.05 e or more.", "A Bader charge is not an oxidation state: in a salt it's usually smaller, and in an alloy it also counts how the atoms share the space.", "Our own script averages the atoms' charges, and gives any maximum of the density on a bond between two like atoms of a non-metal or metalloid to those atoms.", "Electrons between the atoms, as in an electride, count as an atom's unless the density has a maximum there."], "structure": {"cell": {"a": 5.588, "c": 25.916}, "sites": [["La", "3a", 0, 0, 0], ["La", "6c", 0, 0, 0.1422], ["Cu", "6c", 0, 0, 0.3374], ["Ga", "3b", 0, 0, 0.5], ["Ga", "18h", 0.1613, 0.8387, 0.2563]], "relaxed_in": "r²SCAN", "starting_structure": "a calculated one from the Alexandria database"}, "values": {"mean_charges_e": {"La": 1.25, "Cu": -0.39, "Ga": -0.43}, "charges_of_unlike_sites_e": {"La1": 1.41, "La2": 1.18, "Ga1": -0.52, "Ga2": -0.41}, "mean_basin_volumes_Å3": {"La": 22.6, "Cu": 15.4, "Ga": 19.3}}, "ground_state": {"method": "r²SCAN", "program": "our DFT code", "energy_above_hull_meV_per_atom": 104, "magnetic_order": "none"}, "run_times": {"this_property": ["Our DFT code, r²SCAN single point with Bader charges (12 atoms, 392 k-points): 42 s on 4 vCPUs (Intel Xeon)."]}}